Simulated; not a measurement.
{"formula": "Ba2Cu2USe5", "space_group": "C2/m", "property": "electronic permittivity and Born charges", "method": {"name": "HSE06 perturbation theory, with the ions held, on the structure from r²SCAN+rVV10, in its magnetic order", "program": "dft", "known_error": "In our tests of HSE06 on 15 magnetic insulators, beside four in which it gave no value or didn't finish, the electronic permittivity was typically 6% from the measured one, and no crystal's mean error was much over 10%, except in two compounds of Eu, whose values were 20 and 51% too high."}, "notes": ["The structure's stability wasn't tested in HSE06.", "The values leave out spin–orbit coupling.", "The remaining notes are on the crystal's structure and ground state.", "A partly filled 5f shell has several states in r²SCAN, and a calculation can end in one that is up to 0.1 eV per atom above the lowest, with another gap and another ranking of the magnetic orders.", "The ground state's moments on uranium are the spins alone, without the orbital moments that spin–orbit coupling brings. The real moments on uranium, and their order, may be quite different, or they may vanish.", "r²SCAN puts the filled 5f levels of uranium too high and the empty ones too low, so the real gap may be much wider than r²SCAN's.", "r²SCAN+rVV10 can choose the wrong magnetic order, or give one to a crystal that really has none."], "caution": "Some of these results are doubtful; see the notes after them.", "structure": {"cell": {"a": 14.038, "b": 4.226, "c": 9.679, "beta": 115.99}, "sites": [["Ba", "4i", 0.1753, 0, 0.7003], ["Cu", "4i", 0.4478, 0, 0.708], ["U", "2a", 0, 0, 0], ["Se", "2d", 0, 0.5, 0.5], ["Se", "4i", 0.1474, 0, 0.3107], ["Se", "4i", 0.3833, 0, 0.0624]], "relaxed_in": "r²SCAN+rVV10", "starting_structure": "a calculated one from the Materials Project"}, "values": {"electronic_permittivity": null, "refractive_index": null, "principal_refractive_indices": null, "birefringence": null, "reflectance_below_the_gap": null, "electronic_polarisability_Å3_per_formula_unit": null, "electronic_permittivity_tensor": null, "born_charges_e": null}, "ground_state": {"method": "r²SCAN+rVV10", "program": "dft", "energy_above_hull_meV_per_atom": 0, "magnetic_order": "ferromagnetic", "kind_of_order_is_decided_in_this_method": false}, "notes_on_the_results": {"notes": ["The numbers that follow are only as calculated, and are too unsure to count as results. The response to a field didn't converge with the k-points of our usual mesh, and a run on a finer one gave no result.", "Electronic permittivity ε∞, with the ions held: 7.04 along b, and from 6.00 to 7.06 in the plane of a and c, with a mean of 6.70. Well below the gap and above the vibrations, the mean gives a refractive index of 2.589, and the birefringence is 0.206.", "Born charges in e, as means over directions: Ba +2.89 (principal values +2.57, +2.62 and +3.47), Cu +0.68 (principal values +0.37, +0.68 and +0.98), U +4.22 (principal values +2.44, +4.71 and +5.51), Se1 −2.37 (principal values −2.81, −2.26 and −2.05), Se2 −2.13 (principal values −2.95, −1.85 and −1.58), Se3 −2.36 (principal values −3.19, −2.44 and −1.46).", "Where the gap without exact exchange is narrow or closed, as it is here, HSE06's electronic permittivity can be far off.", "The remaining notes are on the crystal's structure and ground state.", "The magnetic order is undecided, since the states that were compared may fill their orbitals differently."]}, "run_times": {"this_property": ["HSE06 single point (10 atoms, 36 k-points, spin-polarised): 6.7 min on 16 vCPUs (AMD EPYC).", "HSE06 DFPT permittivity and Born charges with their ground state (10 atoms, 36 k-points, spin-polarised): 40 min on 32 vCPUs (Intel Xeon).", "PBEsol+U single point, 5 runs (10 atoms, spin-polarised): from 20 s (24 k-points, light settings) to 4.4 min (36 k-points) on 4 vCPUs (Intel Xeon), summing to 8.5 min.", "PBEsol+U search for the lowest filling of the orbitals, 2 runs (10 atoms, 16 k-points, spin-polarised, light settings): 20 s to 5.0 min each on 4 vCPUs (Intel Xeon).", "PBEsol+U single point with band energies (10 atoms, 144 k-points, bands at 250 k-points, spin-polarised): 76 s on 16 vCPUs (Intel Xeon).", "PBEsol+U single point with band energies (10 atoms, 144 k-points, bands at 14 k-points, spin-polarised): 2.3 min on 4 vCPUs (Intel Xeon).", "HSE06 DFPT permittivity and Born charges with their ground state, unfinished (10 atoms, 144 k-points, spin-polarised): 10 h on 32 vCPUs (Intel Xeon).", "Together these used 345 vCPU-hours."]}}